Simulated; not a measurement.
{"material": "amorphous SiO₂/largely crystalline HfO₂ with an oxide layer of 75% Al and 25% Sc", "family": "dipole layers between amorphous silica and largely crystalline hafnia", "design": {"dopant": "Sc", "codopant": "Al", "share": 75}, "added_cations_1e14_per_cm2": {"Al": 5.44, "Sc": 1.81}, "method": "Learned potentials made this structure. NEP89 quenched the two films, and PET-MAD relaxed them, and then, with every mass set to 25 u, melted the middle of the stack at 5000 K, held it at 3200 K for 4.5 ps, cooled it to 1400 K in 9 ps and then to 100 K, and relaxed it. r²SCAN at 500 eV (PAW, Γ point, dipole correction) then relaxed it for up to 12 steps, towards 0.12 eV/Å. Atoms tagged 0 stayed where the potentials put them, and those tagged 2 moved as one body. The undoped stacks' and crystalline oxides' values were calculated beforehand in the DFT code, with the same PAW files. A threshold shift is the vacuum step of a blank, which is the same stack with a layer of HfO₂, less this stack's.", "check_against_measurements": "This method missed its check: for six elements, differences between mean shifts were 0.32 V off, where 0.25 was allowed and predicting no change gives 0.44. That supports a large change's direction, and not its size. The other quantities are unchecked. Measured with Al alone, in other stacks: +40 mV for each 10¹⁴/cm² (Suarez-Segovia et al., IEEE Electron Device Letters), and +0.12 V for 0.56 nm of its oxide (Zheng et al., IEEE Transactions on Electron Devices, 2022). Measured with Sc alone, in other stacks: −0.05 V for a whole film of its oxide, with fixed charge taken out (Adachi et al., ECS Transactions 11(4), 157, 2007).", "limits": "There is no silicon channel, gate metal or fixed charge, and the layer was put at the interface by hand. The potentials have no explicit long-range electrostatics. PET-MAD's energies favour large dipoles more than r²SCAN's do, so it probably exaggerates differences between layers. The slab's free faces can set its gap. The melt's height is fixed by an assumed volume for each oxide, which the added thickness mostly repeats.", "note": "This is one small glass. Its step scatters from glass to glass by 0.6 to 1.2 V, depending on the layer, so only the mean of many is a prediction. A state's shares are as the DFT code divides it among the atoms, and another division would give other shares.", "zero_of_the_shifts": "The blank only adds HfO₂ to HfO₂, which should shift nothing, yet its vacuum step lies 0.26 ± 0.05 V from that of the stack with no layer, for an unknown cause. So the zero of these shifts is unsure by about that much, and those from the blank were mostly more negative than the measured ones.", "threshold_shift_of_all_cells_V": {"mean": 0.098, "standard_error": 0.076, "cells": 128, "mean_from_the_stack_with_no_layer": 0.363}, "r2SCAN": {"vacuum_step_hafnia_less_silica_eV": -1.126, "slab_gap_eV": 4.41, "highest_filled_state_shares": {"Si": 0.01, "O": 0.94, "Hf": 0.04, "Al": 0.01, "Sc": 0.01}, "lowest_empty_state_shares": {"Si": 0.0, "O": 0.39, "Hf": 0.6, "Al": 0.0, "Sc": 0.0}, "threshold_shift_V": -0.402, "largest_force_left_eV_per_angstrom": 0.072, "dopants": {"Al": {"effective_coordination_number": 4.35, "oxygen_bond_angstrom": 1.821, "share_of_its_oxygens_on_Si": 0.29, "share_of_its_oxygens_on_Hf": 0.67}, "Sc": {"effective_coordination_number": 4.41, "oxygen_bond_angstrom": 2.014, "share_of_its_oxygens_on_Si": 0.44, "share_of_its_oxygens_on_Hf": 0.56}}, "Si_O_Si_bridges": 43, "oxygens_on_one_Si": 10, "O_O_bonds": 0}, "structure_from_the_learned_potentials": {"cell_angstrom": [10.5, 10.5, 28.0], "elements": "Si O O O O O O O O O Si O Si O O Si Si Si O O O O Si O O O O O Si O O Si O O O Si Si O O O O O O O O Si O Si O O Si Si Si O Si Si Si Si O O Si O O Si O O O Si O O Si O O O Hf Hf Hf O O Hf Hf O O O O Hf O O O Hf O O Hf O O O Hf O O Hf Hf Hf O Hf O O O O Hf O Hf O O O Hf Hf O O O O Hf O Hf O Hf O O O O Hf O O O O O O O Hf O O O O Hf Hf O Al O O O O O O O Al O Al Sc O Al Sc O Al Al O", "tags": "10111111100010110000100100100100111111000100100010111111100011001100011121121111111122221112121212122121122122222111212221212212122211211121122211111111111111111111", "positions_angstrom": [[7.99, 4.306, 12.689], [1.604, 3.578, 8.416], [8.993, 1.489, 9.626], [8.019, 3.009, 11.688], [8.188, 5.57, 11.742], [8.068, 9.627, 9.539], [1.329, 9.151, 12.761], [6.545, 4.382, 13.468], [4.641, 1.158, 10.172], [5.848, 6.997, 8.779], [1.526, 3.075, 6.883], [8.261, 9.441, 5.152], [9.288, 2.142, 11.081], [1.726, 1.472, 6.818], [9.957, 7.458, 11.808], [0.982, 7.952, 11.647], [8.939, 3.014, 5.798], [4.393, 4.19, 6.825], [9.164, 0.213, 7.275], [5.529, 4.785, 5.767], [2.215, 1.94, 10.519], [5.599, 0.946, 5.981], [9.341, 0.075, 5.657], [7.472, 8.121, 11.581], [7.541, 5.536, 7.336], [2.897, 3.779, 6.22], [4.15, 2.723, 12.207], [0.413, 10.182, 5.396], [8.28, 0.438, 8.596], [2.055, 6.816, 12.015], [4.138, 5.215, 8.058], [7.196, 8.347, 5.784], [2.218, 4.523, 10.841], [6.853, 0.227, 11.656], [1.012, 8.263, 10.041], [2.397, 10.19, 13.465], [2.12, 8.738, 8.958], [8.876, 4.261, 14.034], [1.435, 9.415, 7.636], [3.192, 10.084, 5.747], [8.231, 4.339, 5.095], [9.37, 1.111, 12.393], [5.116, 2.912, 7.521], [6.744, 0.899, 8.31], [8.437, 6.807, 9.513], [7.1, 5.345, 5.777], [7.702, 2.66, 6.822], [7.386, 6.855, 8.28], [2.953, 9.757, 9.885], [7.171, 6.848, 5.096], [1.493, 3.31, 10.061], [4.324, 6.52, 8.966], [3.572, 1.549, 11.324], [3.278, 0.865, 17.271], [4.477, 10.188, 9.561], [8.547, 6.999, 11.137], [6.994, 9.428, 10.761], [1.708, 10.411, 6.379], [7.702, 8.119, 7.314], [9.097, 1.572, 5.006], [3.908, 6.055, 14.414], [3.936, 5.29, 12.948], [4.488, 10.1, 7.976], [6.295, 1.896, 7.119], [3.145, 7.551, 8.503], [3.366, 0.266, 12.331], [5.653, 8.899, 5.802], [4.717, 10.113, 6.367], [10.487, 3.394, 6.309], [0.0, 3.167, 10.725], [3.093, 5.651, 11.59], [4.172, 6.195, 10.531], [4.626, 6.008, 22.993], [5.145, 5.495, 15.379], [7.943, 8.448, 15.655], [6.065, 9.511, 21.467], [7.444, 4.977, 15.322], [8.963, 9.445, 19.166], [3.597, 6.025, 19.057], [7.448, 0.583, 18.76], [7.643, 7.698, 18.869], [4.059, 7.631, 14.35], [8.72, 2.351, 18.557], [6.276, 6.004, 19.288], [2.185, 6.01, 22.942], [0.815, 2.51, 21.461], [9.877, 9.509, 22.993], [4.95, 0.76, 21.175], [9.314, 1.76, 15.536], [10.086, 2.698, 17.023], [3.477, 2.59, 19.123], [10.199, 7.76, 21.179], [4.77, 2.544, 17.555], [4.952, 7.759, 21.18], [7.908, 6.736, 14.745], [10.201, 4.26, 21.177], [2.048, 1.021, 18.836], [2.185, 2.51, 22.935], [0.776, 4.741, 17.307], [8.731, 4.258, 22.57], [6.068, 2.509, 21.472], [7.644, 4.134, 18.764], [9.877, 6.009, 22.993], [10.238, 9.357, 17.596], [6.234, 2.479, 19.308], [4.951, 4.258, 21.179], [2.226, 0.757, 20.98], [6.569, 1.664, 14.217], [0.816, 6.01, 21.467], [2.185, 9.513, 22.94], [3.479, 4.257, 22.568], [7.436, 2.512, 22.949], [7.479, 4.255, 20.986], [6.142, 4.232, 17.309], [5.033, 6.061, 17.558], [2.438, 7.681, 18.805], [7.478, 0.765, 20.986], [0.944, 2.706, 19.25], [7.478, 7.759, 20.985], [4.626, 9.509, 22.991], [3.479, 0.758, 22.565], [0.451, 0.778, 17.546], [6.065, 6.008, 21.469], [0.945, 7.617, 17.524], [3.48, 7.758, 22.569], [7.435, 9.513, 22.94], [6.346, 9.438, 19.318], [2.229, 4.261, 20.981], [6.583, 7.312, 17.117], [8.73, 7.759, 22.569], [9.879, 2.508, 22.99], [10.199, 0.759, 21.175], [3.848, 7.901, 17.222], [6.237, 1.261, 17.095], [4.626, 2.507, 22.994], [1.06, 6.056, 19.392], [10.028, 9.213, 15.56], [2.291, 4.33, 18.951], [7.436, 6.01, 22.942], [8.082, 10.173, 16.974], [8.86, 5.832, 19.024], [2.228, 7.759, 20.985], [0.816, 9.51, 21.465], [8.731, 0.759, 22.57], [4.102, 2.418, 15.439], [6.885, 0.494, 15.62], [8.037, 10.137, 14.267], [1.477, 9.53, 19.199], [5.981, 9.415, 15.561], [8.676, 4.318, 16.85], [9.048, 7.573, 17.301], [3.232, 10.015, 14.91], [1.52, 2.691, 16.048], [7.617, 0.858, 13.016], [1.512, 0.895, 14.158], [2.083, 4.344, 16.097], [5.085, 3.051, 13.818], [3.475, 4.33, 17.242], [10.295, 6.206, 17.975], [10.022, 0.346, 14.414], [2.481, 5.563, 15.003], [4.339, 8.769, 15.639], [2.676, 1.317, 15.605], [5.51, 9.147, 10.188]]}, "structure_after_r2SCAN": {"cell_angstrom": [10.5, 10.5, 28.0], "elements": "Si O O O O O O O O O Si O Si O O Si Si Si O O O O Si O O O O O Si O O Si O O O Si Si O O O O O O O O Si O Si O O Si Si Si O Si Si Si Si O O Si O O Si O O O Si O O Si O O O Hf Hf Hf O O Hf Hf O O O O Hf O O O Hf O O Hf O O O Hf O O Hf Hf Hf O Hf O O O O Hf O Hf O O O Hf Hf O O O O Hf O Hf O Hf O O O O Hf O O O O O O O Hf O O O O Hf Hf O Al O O O O O O O Al O Al Sc O Al Sc O Al Al O", "tags": "10111111100010110000100100100100111111000100100010111111100011001100011121121111111122221112121212122121122122222111212221212212122211211121122211111111111111111111", "positions_angstrom": [[7.935, 4.424, 12.627], [1.604, 3.578, 8.416], [8.969, 1.569, 9.554], [7.94, 3.037, 11.708], [8.251, 5.589, 11.599], [8.094, 9.644, 9.552], [1.304, 9.305, 12.596], [6.466, 4.635, 13.308], [4.565, 1.211, 10.058], [5.848, 6.997, 8.779], [1.526, 3.075, 6.883], [8.261, 9.441, 5.152], [9.248, 2.245, 10.991], [1.726, 1.472, 6.818], [9.921, 7.577, 11.785], [0.944, 8.045, 11.582], [8.939, 3.014, 5.798], [4.393, 4.19, 6.825], [9.164, 0.213, 7.275], [5.529, 4.785, 5.767], [2.116, 2.005, 10.512], [5.599, 0.946, 5.981], [9.341, 0.075, 5.657], [7.429, 8.157, 11.561], [7.541, 5.536, 7.336], [2.897, 3.779, 6.22], [4.153, 2.927, 11.95], [0.413, 10.182, 5.396], [8.28, 0.438, 8.596], [2.007, 6.91, 11.979], [4.138, 5.215, 8.058], [7.196, 8.347, 5.784], [2.122, 4.619, 10.79], [6.832, 0.343, 11.532], [0.979, 8.24, 9.963], [2.304, 10.375, 13.321], [2.12, 8.727, 8.932], [8.772, 4.455, 13.991], [1.435, 9.415, 7.636], [3.192, 10.084, 5.747], [8.231, 4.339, 5.095], [9.361, 1.214, 12.264], [5.116, 2.912, 7.521], [6.744, 0.899, 8.31], [8.46, 6.876, 9.479], [7.1, 5.345, 5.777], [7.702, 2.66, 6.822], [7.386, 6.855, 8.28], [2.938, 9.728, 9.894], [7.171, 6.848, 5.096], [1.427, 3.383, 10.037], [4.317, 6.541, 8.927], [3.543, 1.673, 11.215], [3.128, 1.156, 17.047], [4.446, 10.2, 9.554], [8.54, 7.075, 11.1], [6.978, 9.482, 10.747], [1.708, 10.411, 6.379], [7.702, 8.119, 7.314], [9.097, 1.572, 5.006], [3.777, 6.314, 14.247], [3.835, 5.37, 12.884], [4.488, 10.1, 7.976], [6.295, 1.896, 7.119], [3.154, 7.569, 8.436], [3.375, 0.441, 12.274], [5.653, 8.899, 5.802], [4.717, 10.113, 6.367], [10.487, 3.394, 6.309], [-0.086, 3.312, 10.654], [3.009, 5.736, 11.517], [4.121, 6.257, 10.493], [4.41, 6.3, 22.724], [5.014, 5.773, 15.198], [7.798, 8.724, 15.394], [5.849, 9.803, 21.197], [7.284, 5.296, 15.173], [8.786, 9.727, 18.932], [3.393, 6.299, 18.816], [7.273, 0.865, 18.498], [7.459, 7.999, 18.612], [3.973, 7.879, 14.094], [8.527, 2.637, 18.316], [6.079, 6.291, 19.038], [1.968, 6.302, 22.673], [0.598, 2.802, 21.192], [9.661, 9.802, 22.724], [4.734, 1.053, 20.906], [9.121, 2.057, 15.354], [9.926, 3.007, 16.814], [3.28, 2.879, 18.894], [9.983, 8.052, 20.909], [4.606, 2.821, 17.339], [4.735, 8.051, 20.91], [7.787, 7.008, 14.493], [9.984, 4.553, 20.908], [1.863, 1.31, 18.575], [1.968, 2.802, 22.665], [0.622, 5.02, 17.045], [8.514, 4.55, 22.301], [5.852, 2.802, 21.202], [7.473, 4.433, 18.542], [9.661, 6.301, 22.724], [10.074, 9.629, 17.367], [6.028, 2.776, 19.049], [4.734, 4.55, 20.91], [2.01, 1.049, 20.71], [6.422, 1.939, 14.006], [0.599, 6.303, 21.198], [1.968, 9.805, 22.67], [3.262, 4.549, 22.298], [7.219, 2.804, 22.68], [7.262, 4.547, 20.717], [6.006, 4.504, 17.065], [4.854, 6.332, 17.34], [2.239, 7.954, 18.54], [7.262, 1.057, 20.717], [0.738, 2.993, 18.961], [7.261, 8.051, 20.716], [4.409, 9.801, 22.721], [3.262, 1.05, 22.295], [0.282, 1.053, 17.274], [5.848, 6.3, 21.2], [0.768, 7.876, 17.254], [3.263, 8.05, 22.299], [7.219, 9.805, 22.67], [6.15, 9.732, 19.05], [2.012, 4.553, 20.711], [6.43, 7.552, 16.852], [8.513, 8.051, 22.3], [9.662, 2.8, 22.721], [9.983, 1.051, 20.906], [3.7, 8.148, 16.976], [6.075, 1.536, 16.847], [4.41, 2.799, 22.724], [0.856, 6.337, 19.123], [9.893, 9.468, 15.335], [2.104, 4.618, 18.692], [7.219, 6.303, 22.672], [7.919, 10.426, 16.748], [8.675, 6.154, 18.818], [2.011, 8.051, 20.715], [0.599, 9.802, 21.196], [8.514, 1.051, 22.3], [3.936, 2.696, 15.196], [6.74, 0.765, 15.389], [7.909, 10.445, 14.084], [1.291, 9.809, 18.92], [5.842, 9.68, 15.316], [8.557, 4.68, 16.694], [8.878, 7.855, 17.062], [3.061, 10.22, 14.793], [1.363, 2.958, 15.804], [7.523, 1.18, 12.823], [1.408, 1.119, 13.933], [1.931, 4.611, 15.85], [4.948, 3.344, 13.615], [3.326, 4.592, 17.0], [10.089, 6.472, 17.703], [9.9, 0.636, 14.273], [2.334, 5.901, 14.841], [4.226, 9.001, 15.416], [2.529, 1.588, 15.382], [5.492, 9.182, 10.188]]}, "run_times": ["melt and quench of 2 cells with the learned potential PET-MAD, 64 runs (164 atoms): 2,439 to 7,395 s each on 4 vCPUs (AMD EPYC, Intel Xeon).", "r²SCAN relaxation, 128 runs (164 atoms): 96 to 941 s each on 16 vCPUs (AMD EPYC, Intel Xeon).", "HSE06 single point, 4 runs (164 atoms): 360 to 808 s each on 16 vCPUs (AMD EPYC, Intel Xeon)."]}